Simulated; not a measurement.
{"formula": "SnMoF5", "space_group": "C2/c", "property": "surface energy and band edges", "of": {"face": "(1 0 0)", "termination": "F, with F at 1.26 Å beneath it as cut"}, "method": {"name": "r²SCAN+U (U = 2.7 eV on Mo) on a slab", "program": "dft"}, "notes": ["The cut isn't flat, but goes round some atoms.", "The cut breaks 6.9 Sn–F (2.33 Å) bonds per nm², for the two new faces together.", "With a U, the d or f electrons at a face may have several states, and no other was sought.", "The slab is bare and stoichiometric. A learned potential (PET-OMat) chose its cut and starting positions, from which r²SCAN+U relaxed it, with its middle held.", "The values leave out spin–orbit coupling.", "The remaining notes are on the crystal's structure and ground state.", "The gap in r²SCAN+U may be too narrow, but a U on Mo or W can also open a gap in a crystal that is really a metal.", "r²SCAN+U can choose the wrong magnetic order, or give one to a crystal that really has none."], "caution": "Some of these results are doubtful; see the notes after them.", "values": {"surface_energy_J_per_m2": null, "ionisation_energy_eV": null, "electron_affinity_eV": null}, "structure": {"cell": {"a": 7.388, "b": 7.553, "c": 7.712, "beta": 98.44}, "sites": [["Sn", "4e", 0, 0.5402, 0.25], ["Mo", "4a", 0, 0, 0], ["F", "4e", 0, 0.1028, 0.25], ["F", "8f", 0.0974, 0.2369, 0.6168], ["F", "8f", 0.2702, 0.0703, 0.0103]], "relaxed_in": "r²SCAN+U (U = 2.7 eV on Mo)", "starting_structure": "a calculated one from the Alexandria database", "slab": {"atoms": 70, "thickness_A": 18.3, "surface_cell": {"a": 7.71, "b": 7.55, "gamma": 90.0}}}, "ground_state": {"method": "r²SCAN+U", "program": "dft", "energy_above_hull_meV_per_atom": 25, "magnetic_order": "antiferromagnetic"}, "notes_on_the_results": {"notes": ["More than 3.5 Å below the face, neighbouring atoms move 0.5 Å against each other as the slab relaxes, so it may no longer be a piece of this crystal. So its figures are unreliable, and none is given as a value.", "The remaining notes are on the crystal's structure and ground state.", "The crystal's relaxation moved far from the starting structure."], "on_the_method": {"known_error": "None applies, since it gives no value."}}, "run_times": {"this_property": ["The learned potential PET-OMat, first guess at the structure, which DFT may not use (14 atoms): 9 s on 4 vCPUs (Intel Xeon).", "The learned potential PET-OMat, screening and relaxations of candidate slabs, 4 runs: from 87 s (at most 96 atoms, 1 face) to 7.2 min (at most 96 atoms, 13 faces) on 16 vCPUs (AMD EPYC), summing to 18 min.", "r²SCAN+U relaxation in a fixed cell (28 atoms, 12 k-points, spin-polarised, cell with vacuum, 5 steps): 80 s on 4 vCPUs (AMD EPYC 9R45).", "r²SCAN+U relaxation in a fixed cell, 5 runs (spin-polarised, cell with vacuum): from 27 s (42 atoms, 9 k-points, 5 steps) to 3.8 min (70 atoms, 9 k-points, 8 steps) on 16 vCPUs, summing to 9.9 min.", "r²SCAN+U single point, 2 runs (spin-polarised): 27 s (14 atoms, 60 k-points) and 53 s (28 atoms, 12 k-points, cell with vacuum) on 4 vCPUs (Intel Xeon 6975P-C).", "r²SCAN+U single point, 9 runs (spin-polarised): from 11 s (14 atoms, 63 k-points) to 96 s (70 atoms, 9 k-points, cell with vacuum) on 16 vCPUs, summing to 6.4 min.", "r²SCAN+U single point with band energies, 3 runs (spin-polarised, cell with vacuum): from 2.4 min to 4.0 min (both of those: 70 atoms, 9 k-points, bands at 20 k-points) on 16 vCPUs (Intel Xeon), summing to 8.9 min.", "r²SCAN+U single point with band energies, 2 runs (14 atoms, bands at 1 k-point, spin-polarised): 19 s (30 k-points) and 31 s (45 k-points) on 4 vCPUs (Intel Xeon).", "HSE06 single point with band energies (14 atoms, 30 k-points, bands at 2 k-points, spin-polarised): 18 s on 16 vCPUs (AMD EPYC).", "PBEsol+U single point (14 atoms, 16 k-points, spin-polarised): 10 s on 4 vCPUs (AMD EPYC).", "HSE06 single point (14 atoms, 30 k-points, spin-polarised): 2.5 min on 16 vCPUs (AMD EPYC).", "HSE06 single point, 2 runs (spin-polarised, cell with vacuum): 75 s (28 atoms, 6 k-points) and 1.9 min (42 atoms, 4 k-points) on 16 vCPUs.", "Together these used 13 vCPU-hours.", "These runs were for 3 cuts of its faces together."]}}